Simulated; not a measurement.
{"formula": "YIn5I8", "space_group": "C2", "property": "orbital make-up of the electronic states", "method": {"name": "r²SCAN+rVV10, with Löwdin's projections of the states", "program": "our DFT code", "known_error": "In our tests on 61 crystals, our DFT code and VASP agreed within 0.05 eV on a centre and 1 point on a share nine times in ten, but another choice of orbitals often changes a share by 10 to 60% of itself, and typically moves a centre by 0.1 eV, or by 0.3 for an early metal's d and 0.7 for a metal's p."}, "notes": ["Our DFT code projects the states on free atoms' orbitals, made orthogonal by Löwdin's method, and our own script averages over energy, so counts and shares are approximate.", "A shell's centre is the mean energy of the middle 80% of its filled states, over all its element's atoms, and its marks are the means around their 10% and 90% points. Its count includes its share of the bonds, so a formally empty shell has one too.", "Energies are from the valence-band top, and states are counted down to −17 eV. A shell may have gaps between its marks, so its centre is a mean and needn't be a level. Weight in a distant band can pull a mark far out, and the centre too.", "The shares of the highest filled and the lowest empty state are means over any states that are degenerate with them. Those within 0.3 eV can differ, since a flatter band nearby can outweigh that state.", "The rest of the states lies in shells that aren't named, such as most elements' outer s, or in no orbital, as between the atoms. Most metals' empty p shells aren't projected on, so their neighbours' counts and shares take in part of that weight.", "The d shell of Y is wide enough to take in part of the neighbours' states, so its weight in the filled states can be too high.", "These states are calculated without spin–orbit coupling, which would split I 5p and In 5p.", "The remaining notes are on the crystal's structure and ground state.", "The gap of a halide in r²SCAN+rVV10 is typically 25 to 35% too narrow, by our tests."], "caution": "The crystal's structure or ground state is in some doubt; see the notes after the results.", "structure": {"cell": {"a": 14.116, "b": 10.767, "c": 10.205, "beta": 135.11}, "sites": [["Y", "2a", 0, 0, 0], ["In", "2b", 0, 0.6468, 0.5], ["In", "4c", 0.2355, 0.5543, 0.1309], ["In", "4c", 0.1507, 0.2917, 0.4079], ["I", "4c", 0.0597, -0.052, 0.3451], ["I", "4c", 0.0703, 0.5812, 0.2571], ["I", "4c", 0.1775, 0.2235, 0.098], ["I", "4c", 0.2695, 0.8717, 0.2091]], "relaxed_in": "r²SCAN+rVV10", "starting_structure": "a calculated one from the Alexandria database"}, "values": {"filled_shells": {"Y 4d": {"electrons_per_atom": 1.7, "centre_eV": null, "lower_mark_eV": null, "upper_mark_eV": -1.3}, "In 5s": {"electrons_per_atom": 1.9, "centre_eV": -2.98, "lower_mark_eV": -4.9, "upper_mark_eV": -0.4}, "In 5p": {"electrons_per_atom": 1.0, "centre_eV": null, "lower_mark_eV": null, "upper_mark_eV": -1.2}, "I 5p": {"electrons_per_atom": 5.2, "centre_eV": -2.4, "lower_mark_eV": -4.1, "upper_mark_eV": -1.0}}, "shares_within_0.3_eV_of_the_valence_band_top_percent": {"I 5p": 54, "In 5s": 38, "In 5p": 4, "Y 4d": 2, "the rest": 1}, "shares_within_0.3_eV_of_the_conduction_band_bottom_percent": {"Y 4d": 56, "In 5p": 28, "I 5p": 7, "In 5s": 1, "the rest": 8}, "shares_of_the_highest_filled_state_percent": {"I 5p": 57, "In 5s": 37, "In 5p": 4, "Y 4d": 1, "the rest": 1}, "shares_of_the_lowest_empty_state_percent": {"Y 4d": 55, "In 5p": 30, "I 5p": 6, "the rest": 8}}, "ground_state": {"method": "r²SCAN+rVV10", "program": "our DFT code", "energy_above_hull_meV_per_atom": 52, "magnetic_order": "none"}, "notes_on_the_results": {"notes": ["Part of Y 4d lies far down, among the s bands, which pull its lower mark down to −10.5 eV, and can pull its centre too, which comes out at −3.34 eV, so neither is given as a value.", "Part of In 5p lies far down, among the s bands, which pull its lower mark down to −12.6 eV, and can pull its centre too, which comes out at −4.03 eV, so neither is given as a value.", "The remaining notes are on the crystal's structure and ground state.", "The crystal's relaxation moved far from the starting structure."]}, "run_times": {"this_property": ["Our DFT code, r²SCAN+rVV10 single point with density of states (14 atoms, 4×4×4 k-mesh, 8×8×8 k-mesh for the density of states): 3.4 min on 16 vCPUs (Intel Xeon)."]}}